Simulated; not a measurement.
{"formula": "Rb2SrPu2O7", "space_group": "Aem2", "property": "electric field gradients and quadrupole couplings", "method": {"name": "r²SCAN+U (U = 1 eV on Pu)", "program": "dft", "known_error": "In our tests on 74 crystals, none a known magnet or with a U, 83 quadrupole couplings lay typically 10% from the measured ones, but small ones can be far off, and in four salts with nearly degenerate d orbitals Fe's Mössbauer splittings were mostly 1.6 to 3 times too large."}, "notes": ["The gradients are for atoms at rest. Vzz is the tensor's principal value of largest size. A coupling is the size of eQVzz/h, for the isotope's tabulated quadrupole moment Q (Stone, IAEA, INDC(NDS)-0833, 2021). A site's number counts its element's sites in the structure's order.", "Spin–orbit coupling is left out, which can move the gradients at and beside Pu. In our tests it moved some heavy elements' by next to nothing, and Bi's in Bi₂Se₃ by over half.", "The gradients are those of the magnetic state, whose order, uneven filling of the orbitals or slight distortion can give a site a gradient or an asymmetry that the structure's symmetry forbids. Where it makes a site's atoms differ, the largest is given. An NQR line leaves out the hyperfine field of that order, which would split it.", "The remaining notes are on the crystal's structure and ground state.", "With spin–orbit coupling a gap in r²SCAN+U is usually too narrow, so it needn't be nearer the real one than the gap without.", "r²SCAN+U can choose the wrong magnetic order, or give one to a crystal that really has none."], "caution": "Some of these results are doubtful; see the notes after them.", "structure": {"cell": {"a": 6.029, "b": 22.735, "c": 6.068}, "sites": [["Rb", "8d", 0.2485, 0.0564, 0], ["Sr", "4c", 0.2549, 0.25, 0.0358], ["Pu", "8d", 0.2471, 0.1567, 0.5051], ["O", "4c", 0.1869, 0.25, 0.488], ["O", "8d", 0.0463, 0.1561, 0.2067], ["O", "8d", 0.2741, 0.0702, 0.5089], ["O", "8d", 0.4684, 0.1752, 0.7868]], "relaxed_in": "r²SCAN+U (U = 1 eV on Pu)", "starting_structure": "a calculated one from the Alexandria database"}, "values": {"sites": {"Rb": {"Vzz_1e21_V_per_m2": -3.25, "asymmetry": 0.21, "Vzz_axis": "at 12° to its shortest bond (to O)", "isotope": "87Rb", "quadrupole_coupling_size_MHz": 10.5, "highest_NQR_line_MHz": 5.28}, "Sr": {"Vzz_1e21_V_per_m2": 6.02, "asymmetry": 0.13, "isotope": "87Sr", "quadrupole_coupling_size_MHz": 44.4, "highest_NQR_line_MHz": 7.39}, "Pu": {"Vzz_1e21_V_per_m2": null}, "O1": {"Vzz_1e21_V_per_m2": 5.23, "asymmetry": 0.05, "isotope": "17O", "quadrupole_coupling_size_MHz": 3.24, "highest_NQR_line_MHz": 0.971}, "O2": {"Vzz_1e21_V_per_m2": 2.99, "asymmetry": 0.93, "isotope": "17O", "quadrupole_coupling_size_MHz": 1.85, "highest_NQR_line_MHz": 0.495}, "O3": {"Vzz_1e21_V_per_m2": 3.33, "asymmetry": 0.22, "isotope": "17O", "quadrupole_coupling_size_MHz": 2.06, "highest_NQR_line_MHz": 0.613}, "O4": {"Vzz_1e21_V_per_m2": 2.53, "asymmetry": 0.13, "isotope": "17O", "quadrupole_coupling_size_MHz": 1.57, "highest_NQR_line_MHz": 0.468}}}, "ground_state": {"method": "r²SCAN+U", "program": "dft", "energy_above_hull_meV_per_atom": 19, "magnetic_order": "antiferromagnetic"}, "notes_on_the_results": {"notes": ["In 10²¹ V/m², Vzz comes out as +14.3 (asymmetry 0.19) at Pu. That isn't given as a value, since the f shell may be partly filled, and this calculation can't be relied on for which of its orbitals are filled.", "Where the asymmetry is near 1, Vzz's sign and axis say little.", "The remaining notes are on the crystal's structure and ground state.", "The crystal's relaxation began in space group I4/mmm with 12 atoms in the primitive cell, and didn't keep that symmetry.", "The ground state's moments on plutonium are the spins alone, without the orbital moments that spin–orbit coupling brings. The real moments on plutonium, and their order, may be quite different, or they may vanish.", "The electrons with a U may settle in several states, and this is the lowest that a search found in this cell. An order of f orbitals can distort a crystal far more here than it really does."]}, "run_times": {"this_property": ["r²SCAN+U single point with electric field gradients (48 atoms, 48 k-points, spin-polarised): 12 min on 16 vCPUs (Intel Xeon)."]}}